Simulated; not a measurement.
{"material": "SrGe on AlN(0001)", "family": "contacts to nitride semiconductors", "design": {"semiconductor": "AlN", "face": "(0001)", "contact": "SrGe"}, "name": "SrGe on AlN(0001)", "semiconductor": "AlN", "semiconductor_face": "(0001)", "contact": "SrGe", "contact_structure": "relaxed from COD 2311053", "contact_space_group": "Cmcm", "spin": "none, so any magnetic order is left out", "terminating_element": null, "segregated_element": null, "method": "Periodic cells of alternating semiconductor and contact, each with two interfaces and its own orientation of the contact, which takes the strain. The learned potential PET-MAD chose each cell's endings and arrangement. Our DFT code then relaxed all but the semiconductor's middle in r²SCAN (PAW, 480 eV). A barrier joins r²SCAN's Fermi level to the bulk's HSE06 band edges through the electrostatic potential in that middle, with spin–orbit coupling in the valence edge. It is the named face's, and the interface energy is the mean of that face's and the opposite one's. The interface energy is against the bulk semiconductor and the strained contact, whose strain energy is the learned potential's, at the chemical potentials given, which are in the middle of any range that is left free, and against the pure element for any added atoms. That with no reservoir has each cell at the potentials that favour it least, of those that the two crystals allow. A relaxation has settled once its forces are under 0.12 eV/Å and the next step promises under 0.03 eV, or once they are under 0.35 eV/Å and two steps have gained under 0.03 eV.", "check_against_measurements": {"summary": "This method failed its comparison with measurements on such contacts. Against published electron barriers of 13 contacts on GaN and AlN, it was 1.16 eV off (root mean square), though studies of n-type and p-type layers differ by more than that among themselves. Within one study, the difference between two contacts was 1.00 eV off, which is worse than the 0.42 eV of predicting none. AlGaN₂, BN, most compounds and interface energies are unchecked. That comparison came before the search was made to favour stoichiometric faces, and a rerun of most of its cases was still worse than predicting none. The calculated gaps of GaN and AlN are 3.15 and 5.61 eV, against a measured 3.43 (Liu et al., MRS Proceedings) and 6.02 (Physical Review B 82, 075208, 2010). So these values are this method's, and aren't known to be a real contact's.", "properties": {}}, "notes": ["with one cell, the barrier is that of the arrangement found, and another search could give a different one", "on this polar face the barrier is rough, as the potential's slope in the semiconductor's middle is followed in a straight line to the face", "every interface is clean and at 0 K; the search lets the outer 3 to 4 Å of each crystal mix, which for a reactive metal can take up most or all of the contact, as that may be only 11 Å thick", "the search is short and can miss the lowest arrangement, and the barriers have no image lowering or band bending", "the k-mesh is shifted to leave out the zone's centre, so states at a band's very edge aren't sampled; a negative barrier means that the Fermi level lies in the band, and its size is rough", "VASP supplied the band edges' small steps from the k-mesh to the true extrema, and the spin–orbit shift", "in choosing the cells, any more or less N than a stoichiometric face has was priced at whichever end of the semiconductor's range of chemical potentials favours it least", "the search could add or remove outer atoms, so the element that meets the contact needn't be the one that usually ends this face"], "electron_barrier_eV": 1.41, "hole_barrier_eV": 4.2, "hse06_band_gap_eV": 5.61, "interface_energy_J_per_m2": 1.65, "interface_energy_with_no_reservoir_J_per_m2": 1.95, "values_are": "means over the cells", "cells_without_a_result": 0, "barrier_standard_error_eV": 0.27, "barrier_standard_error_is": "from the 0.27 eV by which such a contact's cells usually scatter", "chemical_potentials_against_the_elements_eV": {"Al": -1.63, "N": -1.63, "Sr": -0.73, "Ge": -0.73}, "cells": [{"contact_face": "(010)", "contact_strains_percent": [-3.6, -3.6], "area_angstrom2": 75.2, "formula": "Al81Ge20N81Sr24", "electron_barrier_eV": 1.41, "hole_barrier_eV": 4.2, "interface_energy_J_per_m2": 1.65, "rough_electron_barrier_at_the_opposite_face_eV": 4.39, "k_mesh": [4, 4, 1], "largest_force_eV_per_angstrom": 0.112, "relaxation_settled": true, "thickest_mixed_layer_angstrom": 0.0, "contact_atoms": 44, "contact_atoms_over_3.6_angstrom_from_the_semiconductors": 32, "structure_from_the_learned_potential": {"lattice_angstrom": [[9.318, 0.0, 0.0], [-4.659, 8.069, 0.0], [-0.36, 3.17, 40.866]], "species": ["Sr", "Sr", "Sr", "Sr", "Sr", "Sr", "Sr", "Sr", "N", "N", "N", "N", "N", "N", "N", "N", "N", "Al", "Al", "Al", "Al", "Al", "Al", "Al", "Al", "Al", "N", "N", "N", "N", "N", "N", "N", "N", "N", "Al", "Al", "Al", "Al", "Al", "Al", "Al", "Al", "Al", "N", "N", "N", "N", "N", "N", "N", "N", "N", "Al", "Al", "Al", "Al", "Al", "Al", "Al", "Al", "Al", "N", "N", "N", "N", "N", "N", "N", "N", "N", "Al", "Al", "Al", "Al", "Al", "Al", "Al", "Al", "Al", "N", "N", "N", "N", "N", "N", "N", "N", "N", "Al", "Al", "Al", "Al", "Al", "Al", "Al", "Al", "Al", "N", "N", "N", "N", "N", "N", "N", "N", "N", "Al", "Al", "Al", "Al", "Al", "Al", "Al", "Al", "Al", "N", "N", "N", "N", "N", "N", "N", "N", "N", "Al", "Al", "Al", "Al", "Al", "Al", "Al", "Al", "Al", "N", "N", "N", "N", "N", "N", "N", "N", "N", "Al", "Al", "Al", "Al", "Al", "Al", "Al", "Al", "Al", "N", "N", "N", "N", "N", "N", "N", "N", "N", "Al", "Al", "Al", "Al", "Al", "Al", "Al", "Al", "Al", "Ge", "Ge", "Ge", "Ge", "Sr", "Sr", "Sr", "Sr", "Sr", "Sr", "Sr", "Sr", "Ge", "Ge", "Ge", "Ge", "Ge", "Ge", "Ge", "Ge", "Sr", "Sr", "Sr", "Sr", "Sr", "Sr", "Sr", "Sr", "Ge", "Ge", "Ge", "Ge", "Ge", "Ge", "Ge", "Ge"], "cartesian_positions_angstrom": [[1.979, 7.603, -15.759], [4.292, 3.603, -15.748], [0.826, 1.551, -15.727], [-1.52, 5.625, -15.724], [1.302, 4.329, -12.167], [4.598, 6.599, -12.12], [4.446, 0.58, -12.094], [6.501, 3.51, -12.088], [4.695, 2.649, -10.4], [6.191, 5.361, -10.379], [3.084, 5.387, -10.347], [6.15, -0.001, -10.281], [-1.573, 2.713, -10.239], [1.558, 2.759, -10.239], [4.648, 8.034, -10.235], [0.053, 5.346, -10.217], [-1.525, 8.069, -10.215], [0.006, 1.793, -9.762], [4.624, 4.454, -9.723], [3.078, 1.825, -9.69], [-3.074, 7.178, -9.674], [3.039, 7.195, -9.672], [-1.513, 4.51, -9.645], [6.224, 1.754, -9.638], [0.007, 7.114, -9.612], [1.585, 4.498, -9.499], [4.652, 4.474, -7.8], [0.003, 1.796, -7.783], [3.114, 1.804, -7.765], [-3.102, 7.158, -7.76], [3.088, 7.165, -7.756], [-1.557, 4.494, -7.744], [6.205, 1.788, -7.744], [0.003, 7.161, -7.714], [1.567, 4.491, -7.655], [-0.003, 0.004, -7.217], [-1.544, 2.686, -7.198], [3.104, 0.004, -7.19], [6.202, 5.375, -7.182], [4.657, 2.691, -7.174], [1.549, 2.669, -7.171], [1.549, 8.066, -7.157], [3.129, 5.39, -7.145], [-0.01, 5.381, -7.133], [-0.001, -0.001, -5.29], [-1.551, 2.688, -5.281], [-3.111, 5.376, -5.276], [3.103, 0.001, -5.277], [1.552, 2.682, -5.266], [-0.005, 5.377, -5.246], [6.213, -0.0, -5.259], [4.658, 2.692, -5.271], [3.117, 5.381, -5.254], [3.111, 7.177, -4.682], [6.214, 1.795, -4.687], [4.662, 4.481, -4.674], [-3.11, 7.174, -4.693], [-0.002, 1.788, -4.69], [-1.558, 4.477, -4.683], [-0.004, 7.175, -4.681], [3.105, 1.79, -4.684], [1.555, 4.478, -4.685], [3.106, 7.173, -2.781], [6.212, 1.793, -2.781], [4.659, 4.483, -2.781], [-3.106, 7.173, -2.781], [0.0, 1.793, -2.781], [-1.553, 4.483, -2.781], [0.0, 7.173, -2.781], [3.106, 1.793, -2.781], [1.553, 4.483, -2.781], [0.0, 0.0, -2.193], [-1.553, 2.69, -2.193], [-3.106, 5.38, -2.193], [3.106, 0.0, -2.193], [1.553, 2.69, -2.193], [0.0, 5.38, -2.193], [6.212, 0.0, -2.193], [4.659, 2.69, -2.193], [3.106, 5.38, -2.193], [0.0, 0.0, -0.294], [-1.553, 2.69, -0.294], [-3.106, 5.38, -0.294], [3.106, 0.0, -0.294], [1.553, 2.69, -0.294], [0.0, 5.38, -0.294], [6.212, 0.0, -0.294], [4.659, 2.69, -0.294], [3.106, 5.38, -0.294], [3.106, 7.173, 0.294], [6.212, 1.793, 0.294], [4.659, 4.483, 0.294], [-3.106, 7.173, 0.294], [0.0, 1.793, 0.294], [-1.553, 4.483, 0.294], [0.0, 7.173, 0.294], [3.106, 1.793, 0.294], [1.553, 4.483, 0.294], [3.106, 7.173, 2.193], [6.212, 1.793, 2.193], [4.659, 4.483, 2.193], [-3.106, 7.173, 2.193], [0.0, 1.793, 2.193], [-1.553, 4.483, 2.193], [0.0, 7.173, 2.193], [3.106, 1.793, 2.193], [1.553, 4.483, 2.193], [0.0, 0.0, 2.781], [-1.553, 2.69, 2.781], [-3.106, 5.38, 2.781], [3.106, 0.0, 2.781], [1.553, 2.69, 2.781], [0.0, 5.38, 2.781], [6.212, 0.0, 2.781], [4.659, 2.69, 2.781], [3.106, 5.38, 2.781], [0.002, 0.002, 4.683], [-1.551, 2.69, 4.683], [-3.099, 5.384, 4.709], [3.104, 0.006, 4.686], [1.551, 2.689, 4.705], [0.004, 5.376, 4.686], [6.206, -0.003, 4.713], [4.655, 2.689, 4.685], [3.103, 5.377, 4.685], [3.119, 7.167, 5.25], [6.213, 1.808, 5.25], [4.654, 4.481, 5.248], [-3.105, 7.19, 5.266], [-0.008, 1.79, 5.269], [-1.538, 4.476, 5.266], [-0.022, 7.161, 5.261], [3.108, 1.792, 5.271], [1.552, 4.486, 5.272], [4.654, 4.481, 7.153], [6.213, 1.818, 7.16], [3.127, 7.163, 7.16], [-0.042, 7.149, 7.181], [-0.021, 1.782, 7.185], [-1.521, 4.469, 7.186], [-3.103, 7.208, 7.187], [3.117, 1.795, 7.197], [1.559, 4.493, 7.197], [1.54, 8.063, 7.606], [-3.095, 5.387, 7.654], [1.535, 2.681, 7.731], [4.665, 2.706, 7.746], [3.122, 5.38, 7.746], [9.313, 0.004, 7.782], [7.765, 2.686, 7.782], [3.102, 0.018, 7.798], [0.012, 5.369, 7.798], [1.51, 8.046, 9.446], [-3.082, 5.395, 9.505], [1.505, 2.664, 9.603], [3.15, 5.391, 9.702], [4.688, 2.726, 9.702], [4.629, 8.05, 9.759], [7.731, 2.676, 9.76], [3.1, 0.05, 9.812], [0.038, 5.351, 9.812], [6.179, 1.681, 10.156], [2.991, 7.206, 10.16], [4.75, 4.538, 10.243], [-3.111, 7.115, 10.261], [-1.607, 4.51, 10.263], [0.047, 7.201, 10.279], [1.653, 4.398, 10.29], [3.08, 1.925, 10.292], [0.002, 1.797, 10.398], [1.348, 7.95, 12.362], [-2.809, 5.553, 12.389], [2.613, 3.304, 12.578], [0.277, 1.953, 12.938], [0.25, 5.067, 13.223], [2.962, 0.377, 13.223], [6.43, 2.726, 13.355], [4.022, 6.892, 13.361], [3.291, 3.687, 15.894], [1.081, 7.792, 16.056], [-2.486, 5.731, 16.077], [-0.054, 1.756, 16.032], [3.953, 6.749, 16.837], [6.274, 2.728, 16.838], [2.821, 0.68, 16.854], [0.453, 4.784, 16.854], [2.205, 5.766, 18.457], [4.545, 1.712, 18.458], [-3.605, 7.757, 18.462], [-1.293, 3.754, 18.462], [7.464, 0.721, 19.247], [5.097, 4.734, 19.238], [1.629, 2.732, 19.235], [-0.702, 6.765, 19.269], [2.203, 5.749, 21.889], [4.527, 1.712, 21.891], [-3.62, 7.764, 21.897], [-1.296, 3.733, 21.889], [7.44, 0.703, 22.664], [5.12, 4.741, 22.674], [1.622, 2.728, 22.671], [-0.714, 6.749, 22.684], [1.025, 7.758, 24.283], [3.375, 3.742, 24.285], [-0.132, 1.725, 24.276], [-2.456, 5.751, 24.309]]}, "structure_relaxed_in_r2scan": {"lattice_angstrom": [[9.318, 0.0, 0.0], [-4.659, 8.069, 0.0], [-0.295, 3.157, 41.242]], "species": ["Sr", "Sr", "Sr", "Sr", "Sr", "Sr", "Sr", "Sr", "N", "N", "N", "N", "N", "N", "N", "N", "N", "Al", "Al", "Al", "Al", "Al", "Al", "Al", "Al", "Al", "N", "N", "N", "N", "N", "N", "N", "N", "N", "Al", "Al", "Al", "Al", "Al", "Al", "Al", "Al", "Al", "N", "N", "N", "N", "N", "N", "N", "N", "N", "Al", "Al", "Al", "Al", "Al", "Al", "Al", "Al", "Al", "N", "N", "N", "N", "N", "N", "N", "N", "N", "Al", "Al", "Al", "Al", "Al", "Al", "Al", "Al", "Al", "N", "N", "N", "N", "N", "N", "N", "N", "N", "Al", "Al", "Al", "Al", "Al", "Al", "Al", "Al", "Al", "N", "N", "N", "N", "N", "N", "N", "N", "N", "Al", "Al", "Al", "Al", "Al", "Al", "Al", "Al", "Al", "N", "N", "N", "N", "N", "N", "N", "N", "N", "Al", "Al", "Al", "Al", "Al", "Al", "Al", "Al", "Al", "N", "N", "N", "N", "N", "N", "N", "N", "N", "Al", "Al", "Al", "Al", "Al", "Al", "Al", "Al", "Al", "N", "N", "N", "N", "N", "N", "N", "N", "N", "Al", "Al", "Al", "Al", "Al", "Al", "Al", "Al", "Al", "Ge", "Ge", "Ge", "Ge", "Sr", "Sr", "Sr", "Sr", "Sr", "Sr", "Sr", "Sr", "Ge", "Ge", "Ge", "Ge", "Ge", "Ge", "Ge", "Ge", "Sr", "Sr", "Sr", "Sr", "Sr", "Sr", "Sr", "Sr", "Ge", "Ge", "Ge", "Ge", "Ge", "Ge", "Ge", "Ge"], "cartesian_positions_angstrom": [[1.911, 7.612, -16.029], [4.251, 3.625, -16.011], [0.751, 1.6, -16.041], [-1.573, 5.617, -15.978], [1.306, 4.298, -12.156], [4.586, 6.601, -12.087], [4.479, 0.537, -12.069], [6.492, 3.543, -12.091], [4.699, 2.648, -10.388], [6.19, 5.368, -10.365], [3.088, 5.387, -10.323], [6.161, -0.006, -10.26], [-1.564, 2.718, -10.246], [1.564, 2.756, -10.226], [4.651, 8.038, -10.218], [0.056, 5.35, -10.208], [-1.519, 8.066, -10.197], [0.01, 1.799, -9.748], [4.627, 4.45, -9.709], [3.085, 1.823, -9.682], [-3.069, 7.18, -9.66], [3.043, 7.193, -9.649], [-1.511, 4.514, -9.641], [6.236, 1.759, -9.639], [0.012, 7.11, -9.592], [1.587, 4.501, -9.492], [4.656, 4.474, -7.785], [0.004, 1.796, -7.775], [3.117, 1.803, -7.757], [-3.1, 7.159, -7.75], [3.094, 7.166, -7.74], [-1.555, 4.493, -7.737], [6.21, 1.79, -7.739], [0.006, 7.162, -7.7], [1.568, 4.49, -7.647], [0.001, 0.006, -7.208], [-1.542, 2.687, -7.191], [3.106, 0.005, -7.183], [6.206, 5.375, -7.176], [4.66, 2.689, -7.17], [1.551, 2.668, -7.168], [1.553, 8.068, -7.153], [3.13, 5.388, -7.141], [-0.008, 5.38, -7.13], [0.001, 0.0, -5.28], [-1.551, 2.69, -5.271], [-3.11, 5.376, -5.267], [3.104, 0.002, -5.267], [1.554, 2.682, -5.258], [-0.003, 5.378, -5.237], [6.214, 0.001, -5.25], [4.66, 2.693, -5.263], [3.118, 5.381, -5.246], [3.113, 7.178, -4.686], [6.216, 1.796, -4.69], [4.664, 4.481, -4.678], [-3.108, 7.174, -4.696], [-0.001, 1.789, -4.694], [-1.557, 4.478, -4.686], [-0.003, 7.176, -4.686], [3.107, 1.791, -4.688], [1.557, 4.478, -4.689], [3.106, 7.173, -2.781], [6.212, 1.793, -2.781], [4.659, 4.483, -2.781], [-3.106, 7.173, -2.781], [0.0, 1.793, -2.781], [-1.553, 4.483, -2.781], [0.0, 7.173, -2.781], [3.106, 1.793, -2.781], [1.553, 4.483, -2.781], [0.0, 0.0, -2.193], [-1.553, 2.69, -2.193], [-3.106, 5.38, -2.193], [3.106, 0.0, -2.193], [1.553, 2.69, -2.193], [0.0, 5.38, -2.193], [6.212, 0.0, -2.193], [4.659, 2.69, -2.193], [3.106, 5.38, -2.193], [0.0, 0.0, -0.294], [-1.553, 2.69, -0.294], [-3.106, 5.38, -0.294], [3.106, 0.0, -0.294], [1.553, 2.69, -0.294], [0.0, 5.38, -0.294], [6.212, 0.0, -0.294], [4.659, 2.69, -0.294], [3.106, 5.38, -0.294], [3.106, 7.173, 0.294], [6.212, 1.793, 0.294], [4.659, 4.483, 0.294], [-3.106, 7.173, 0.294], [0.0, 1.793, 0.294], [-1.553, 4.483, 0.294], [0.0, 7.173, 0.294], [3.106, 1.793, 0.294], [1.553, 4.483, 0.294], [3.106, 7.173, 2.193], [6.212, 1.793, 2.193], [4.659, 4.483, 2.193], [-3.106, 7.173, 2.193], [0.0, 1.793, 2.193], [-1.553, 4.483, 2.193], [0.0, 7.173, 2.193], [3.106, 1.793, 2.193], [1.553, 4.483, 2.193], [0.0, 0.0, 2.781], [-1.553, 2.69, 2.781], [-3.106, 5.38, 2.781], [3.106, 0.0, 2.781], [1.553, 2.69, 2.781], [0.0, 5.38, 2.781], [6.212, 0.0, 2.781], [4.659, 2.69, 2.781], [3.106, 5.38, 2.781], [0.0, 0.002, 4.685], [-1.551, 2.69, 4.685], [-3.099, 5.384, 4.711], [3.104, 0.005, 4.688], [1.551, 2.689, 4.708], [0.002, 5.376, 4.688], [6.205, -0.004, 4.713], [4.654, 2.689, 4.686], [3.102, 5.377, 4.686], [3.117, 7.167, 5.25], [6.212, 1.807, 5.25], [4.653, 4.48, 5.248], [-3.105, 7.191, 5.267], [-0.008, 1.789, 5.269], [-1.538, 4.476, 5.267], [-0.022, 7.16, 5.263], [3.108, 1.79, 5.272], [1.551, 4.487, 5.271], [4.653, 4.48, 7.152], [6.211, 1.813, 7.157], [3.122, 7.163, 7.156], [-0.043, 7.149, 7.182], [-0.02, 1.782, 7.184], [-1.525, 4.469, 7.184], [-3.105, 7.205, 7.184], [3.114, 1.793, 7.195], [1.556, 4.492, 7.194], [1.538, 8.061, 7.618], [-3.097, 5.386, 7.662], [1.536, 2.681, 7.734], [4.665, 2.702, 7.746], [3.119, 5.38, 7.746], [9.31, 0.001, 7.783], [7.761, 2.684, 7.783], [3.099, 0.015, 7.806], [0.009, 5.368, 7.806], [1.511, 8.047, 9.457], [-3.091, 5.39, 9.509], [1.512, 2.668, 9.602], [3.144, 5.392, 9.692], [4.688, 2.719, 9.692], [4.628, 8.049, 9.744], [7.731, 2.676, 9.744], [3.095, 0.048, 9.804], [0.034, 5.348, 9.803], [6.184, 1.684, 10.165], [2.996, 7.205, 10.166], [4.739, 4.531, 10.237], [-3.115, 7.11, 10.272], [-1.614, 4.509, 10.271], [0.042, 7.198, 10.289], [1.647, 4.403, 10.291], [3.082, 1.917, 10.29], [0.004, 1.796, 10.372], [1.349, 7.948, 12.378], [-2.771, 5.573, 12.412], [2.664, 3.332, 12.568], [0.281, 1.954, 12.886], [0.254, 5.066, 13.31], [2.968, 0.379, 13.308], [6.383, 2.738, 13.429], [4.011, 6.846, 13.431], [3.312, 3.703, 15.932], [1.083, 7.797, 16.074], [-2.483, 5.737, 16.091], [-0.055, 1.76, 16.016], [3.952, 6.756, 16.814], [6.275, 2.73, 16.819], [2.814, 0.701, 16.817], [0.46, 4.775, 16.816], [2.212, 5.765, 18.421], [4.544, 1.718, 18.426], [-3.61, 7.76, 18.422], [-1.293, 3.752, 18.423], [7.469, 0.723, 19.238], [5.104, 4.738, 19.236], [1.627, 2.731, 19.218], [-0.7, 6.766, 19.251], [2.212, 5.759, 21.84], [4.531, 1.716, 21.849], [-3.615, 7.77, 21.855], [-1.294, 3.734, 21.842], [7.451, 0.714, 22.626], [5.113, 4.739, 22.636], [1.623, 2.736, 22.631], [-0.707, 6.754, 22.631], [1.035, 7.77, 24.219], [3.368, 3.735, 24.231], [-0.111, 1.722, 24.224], [-2.46, 5.752, 24.229]]}}], "notes_on_the_results": {"notes": ["the search could add or remove atoms at the chemical potentials given, as if from a reservoir, and the interface energy includes what that gained; had the two crystals been their only source, with pure elements left over, the same cells would give 1.95 J/m², or less if those elements reacted in turn"]}, "run_times": ["structure search with the learned potential PET-MAD (206 atoms): 535 s on 16 vCPUs (Intel Xeon).", "r²SCAN relaxation in our DFT code (206 atoms): 276 s on 16 vCPUs (AMD EPYC).", "r²SCAN single point in our DFT code (206 atoms): 896 s on 16 vCPUs (AMD EPYC)."]}